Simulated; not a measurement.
{"subject": "A step of wet etching: the Si–C bond of Si(OH)F₂–CH₂SiH₃, attacked in water by H₃O⁺ (hydrolysis), with 3 further water molecules", "context": "The cluster is a free molecule that stands for one site of SiC or SiCO, with no lattice to hold it. The etchant is met in acid baths. Clusters and etchants are crossed systematically, so this needn't be a workable etch, and one step's rate isn't a film's etch rate.", "cluster_smiles": "O[Si:1](F)(F)[CH2:2][SiH3]", "etchant_smiles": "[OH3+:3]", "numbered_atoms": "1 is the centre, 2 leaves it, and 3 or an atom like it attacks. Protons on N, O, S and halogens are free to move, so the names are of the starting forms.", "total_charge": 1, "method": {"search": "A learned potential (OrbMol-v2), with a correction for the solvent that we fitted to DFT, searched at random for the complexes, intermediates and saddles, with protons passing directly or by way of the other molecules. It kept only paths on which the named etchant breaks the named bond, though a water may bind the centre too, and which leave the cluster's other bonds whole. So an attack by another of the molecules, on another bond or on a capping group may be faster. Most of that search ran on a quicker network that we taught to copy the potential, which then refined the lowest. All structures are closed shells, so no path by way of radicals, or of the solid's own electrons and holes, was searched.", "structures_and_vibrations": "B3LYP-D4 in PySCF, in a C-PCM continuum of water with SMD's radii (but at least 2 Å for metals), then converged the lowest candidates, followed each saddle downhill to both its ends by relaxations in short steps, and gave the vibrations, by differences of its forces. Its basis is def2-SVP on H to F, and def2-TZVP on heavier atoms without the main groups' f functions, with diffuse functions on N, chalcogens and halogens. Every structure, vibration and energy here is from DFT or beyond. ", "energies": "Final energies are single points by PySCF, in the def2-TZVPD basis with density fitting, in SMD's continuum of water at 25 °C, with SMD18's radii for Br and I and at least 2 Å for each metal. Elements past Kr have def2's scalar-relativistic core potentials, and there is no other relativity, no spin–orbit coupling and no counterpoise correction. The second continuum is C-PCM, with 1.2 times the van der Waals radii (1.32 Å for H, and at least 2.4 Å for metals) and no surface tensions. The values in a vacuum are on the same structures. There most ions with two or more negative charges don't bind their last electrons, which only the basis holds in. CCSD(T) is a composite estimate of its basis limit in a vacuum, with ωB97M-V's solvation energy added: Hartree–Fock in quadruple zeta, MP2's correlation extrapolated from triple and quadruple zeta (both by PySCF), and Psi4's DLPNO-CCSD(T) less its local MP2 in triple zeta, with its normal cut-offs, but for a tight one on pairs and looser ones on triples. The bases are jun-cc-pV(n+d)Z for H, B to F and Al to Cl, cc-pwCVnZ for the d block, and aug-cc-pwCVnZ less its highest diffuse shell for the heavier p block, with core potentials from Cu on. The d block's outer cores and the heavier p block's d shells are correlated, and other cores are frozen. On 14 small reactions of ours, the local approximation was 0.014 eV (0.6% of their mean size) from canonical CCSD(T) on average, and at most 0.04 eV (3%), and bound every complex a little too weakly.", "charges_and_bond_orders": "Charges, Wiberg's bond orders (both in intrinsic atomic orbitals) and frontier levels are ωB97M-V's in SMD. Atoms are numbered by their lines in that point's own structure, and angles are in degrees.", "free_energies": "A free energy adds to each method's energy the zero-point and thermal terms of a rigid rotor and harmonic oscillator, with Grimme's free-rotor entropy for soft modes, at 1 mol/L. Each state is the lowest arrangement that was found for it, with no symmetry number or entropy of conformers, so values are for one bond. Changes of conformer and of hydrogen bonds, the moves of protons away from an intermediate's centre or within the reactants' and products' complexes, and a metal's uptake of water are all taken to be fast.", "barriers_and_rates": "The barrier is the largest rise in free energy along the path, from the separate reactants, their complex, or any intermediate that is reached before that rise's top. B3LYP-D4, with estimated thermal terms, judges which minima off the path are so reached. But where such a minimum seemed deep enough to raise the barrier, and its way in lay within about 30 kJ/mol of that top, ωB97M-V at 25 °C settles it for all methods. Every method's barrier is along the path that is lowest by ωB97M-V, which needn't be its own lowest. Rates are Eyring's, with no tunnelling or recrossing. The continuum is that of pure water at 25 °C at every temperature, which is a rough stand-in for a hot or concentrated bath, and its own entropy is counted in the energy. Bringing molecules together costs a gas's entropy here, so a barrier from the separate reactants probably grows too fast with temperature, by roughly 15 kJ/mol in 100 K, and these rates give no reliable activation energy."}, "known_errors": "These calculations missed their check against measurements, in every method. On 31 measured rates of molecules in water, ωB97M-V's barriers are 13 kJ/mol (17%) off on average, which is over a hundredfold in rate. It orders 49 of 53 clearly different pairs of molecules' rates rightly, but its differences are about as far off as the measured ones are large. Against 19 etch rates of Si, Ge and their compounds, each taken as one site's barrier, it's 27 kJ/mol (30%) off, and orders only 16 of 21 clear pairs rightly, so it doesn't predict selectivities. Its 22 activation energies are 30 kJ/mol (51%) too low on average. No molecule tested an oxidation, fluoride's attack on Si, or any bond of Si or Ge but Si–O, and nothing tested HfO₂, ZrO₂, a low-k film or any III–V compound but AlN. H₃O⁺ has to stay beside the bond, and one of its own few waters attacks, so its barrier is probably higher than in a bath. Water's own path also runs in such a bath, so a barrier above water's doesn't mean that this etchant slows the step. In our own tests, three new searches in place of the one, with an earlier and less thorough way of following them up, moved 102 barriers by 4 kJ/mol (6%) on average, 13 of them by over 10, and by at most 26. Converging and vibrating the structures again in a triple-zeta basis on every atom moved 21 smaller cases' barriers by 1.2 kJ/mol (1.4%) on average, and by at most 4. The forces leave out the grid's response. Adding it, on a finer grid, moved 34 structures' free energies by 0.3 kJ/mol on average (0.4% of a typical barrier), and by at most 3.", "separate_reactants": {"about": "The zero of every level is the cluster alone at 1 mol/L, and the etchant together with its waters at 1 mol/L, each in the continuum.", "cluster": {"centre": "Si2", "centre's_charge": 1.97, "centre's_neighbours": [{"atoms": "Si2–C5", "group": "CH₂(Si), which leaves", "length_ang": 1.821, "bond_order": 0.82, "charge": -1.16}, {"atoms": "Si2–O1", "group": "OH", "length_ang": 1.62, "bond_order": 0.81, "charge": -0.9, "hydrogen_bonds_accepted": 0, "angle_from_the_leaving_atom": 112}, {"atoms": "Si2–F3", "group": "F", "length_ang": 1.612, "bond_order": 0.63, "charge": -0.58, "hydrogen_bonds_accepted": 0, "angle_from_the_leaving_atom": 111}, {"atoms": "Si2–F4", "group": "F", "length_ang": 1.612, "bond_order": 0.63, "charge": -0.58, "hydrogen_bonds_accepted": 0, "angle_from_the_leaving_atom": 111}], "highest_filled_eV": -11.476, "lowest_empty_eV": 0.779}, "etchant_with_its_waters": {"molecules": "H₃O⁺ + 3 H₂O", "highest_filled_eV": -12.24, "imaginary_modes_counted_as_real_per_cm": ["30i"]}}, "mechanism": "associative: the centre takes a new group, and the bond breaks afterwards", "lowest_path_found": [{"point": "the reactants' complex", "molecules": "Si₂CH₆OF₂ + H₃O⁺ + 3 H₂O", "free_energy_at_25_C_kJ_per_mol": {"ωB97M-V": 33.4, "PBE0-D3(BJ)": 28.0, "r²SCAN-D4": 28.6, "LC-ωPBE-D3(BJ)": 35.4, "CCSD(T)": 35.9, "ωB97M-V in C-PCM": 41.2}, "energy_without_thermal_terms_by_ωB97M-V_kJ_per_mol": -32.4, "centre": "Si2", "centre's_charge": 1.96, "centre's_neighbours": [{"atoms": "Si2–C5", "group": "CH₂(Si), which leaves", "length_ang": 1.821, "bond_order": 0.82, "charge": -1.16}, {"atoms": "Si2–O1", "group": "OH", "length_ang": 1.615, "bond_order": 0.81, "charge": -0.9, "hydrogen_bonds_accepted": 1, "angle_from_the_leaving_atom": 113}, {"atoms": "Si2–F3", "group": "F", "length_ang": 1.61, "bond_order": 0.64, "charge": -0.58, "hydrogen_bonds_accepted": 0, "angle_from_the_leaving_atom": 112}, {"atoms": "Si2–F4", "group": "F", "length_ang": 1.622, "bond_order": 0.61, "charge": -0.57, "hydrogen_bonds_accepted": 1, "angle_from_the_leaving_atom": 111}], "imaginary_modes_counted_as_real_per_cm": ["8i"]}, {"point": "saddle 1", "what": "Between the two ends of its descents, Si2–O8 forms.", "unstable_mode_per_cm": "126i", "that_mode_mostly_changes": ["Si2–O8"], "free_energy_at_25_C_kJ_per_mol": {"ωB97M-V": 59.7, "PBE0-D3(BJ)": 61.3, "r²SCAN-D4": 60.0, "LC-ωPBE-D3(BJ)": 63.4, "CCSD(T)": 66.3, "ωB97M-V in C-PCM": 68.1}, "energy_without_thermal_terms_by_ωB97M-V_kJ_per_mol": -12.3, "centre": "Si2", "centre's_charge": 1.92, "centre's_neighbours": [{"atoms": "Si2–C5", "group": "CH₂(Si), which leaves", "length_ang": 1.838, "bond_order": 0.81, "charge": -1.14}, {"atoms": "Si2–O1", "group": "OH", "length_ang": 1.662, "bond_order": 0.7, "charge": -0.85, "hydrogen_bonds_accepted": 1, "angle_from_the_leaving_atom": 122}, {"atoms": "Si2–F3", "group": "F", "length_ang": 1.614, "bond_order": 0.64, "charge": -0.58, "hydrogen_bonds_accepted": 0, "angle_from_the_leaving_atom": 118}, {"atoms": "Si2–F4", "group": "F", "length_ang": 1.648, "bond_order": 0.58, "charge": -0.61, "hydrogen_bonds_accepted": 0, "angle_from_the_leaving_atom": 101}, {"atoms": "Si2–O8", "group": "OH₂", "length_ang": 2.314, "bond_order": 0.2, "charge": -0.74, "hydrogen_bonds_accepted": 0, "angle_from_the_leaving_atom": 85}]}, {"point": "intermediate 1", "what": "an adduct", "molecules": "Si₂CH₈O₂F₂ + H₃O⁺ + 2 H₂O", "free_energy_at_25_C_kJ_per_mol": {"ωB97M-V": 57.5, "PBE0-D3(BJ)": 58.0, "r²SCAN-D4": 56.5, "LC-ωPBE-D3(BJ)": 59.1, "CCSD(T)": 64.2, "ωB97M-V in C-PCM": 68.4}, "energy_without_thermal_terms_by_ωB97M-V_kJ_per_mol": -16.5, "centre": "Si2", "centre's_charge": 1.9, "centre's_neighbours": [{"atoms": "Si2–C5", "group": "CH₂(Si), which leaves", "length_ang": 1.849, "bond_order": 0.79, "charge": -1.13}, {"atoms": "Si2–O1", "group": "OH", "length_ang": 1.677, "bond_order": 0.68, "charge": -0.85, "hydrogen_bonds_accepted": 1, "angle_from_the_leaving_atom": 122}, {"atoms": "Si2–F3", "group": "F", "length_ang": 1.626, "bond_order": 0.62, "charge": -0.58, "hydrogen_bonds_accepted": 0, "angle_from_the_leaving_atom": 121}, {"atoms": "Si2–F4", "group": "F", "length_ang": 1.674, "bond_order": 0.55, "charge": -0.63, "hydrogen_bonds_accepted": 0, "angle_from_the_leaving_atom": 97}, {"atoms": "Si2–O8", "group": "OH₂", "length_ang": 2.04, "bond_order": 0.31, "charge": -0.7, "hydrogen_bonds_accepted": 0, "angle_from_the_leaving_atom": 88}], "imaginary_modes_counted_as_real_per_cm": ["108i"]}, {"point": "saddle 2", "what": "Between the two ends of its descents, Si2–C5 breaks, H11 moves from O1 to O8, H18 moves from O7 to C5 and H19 moves from O10 to O7.", "unstable_mode_per_cm": "475i", "that_mode_mostly_changes": ["O7–H18", "C5–H18"], "free_energy_at_25_C_kJ_per_mol": {"ωB97M-V": 188.3, "PBE0-D3(BJ)": 184.3, "r²SCAN-D4": 169.9, "LC-ωPBE-D3(BJ)": 187.2, "CCSD(T)": 201.1, "ωB97M-V in C-PCM": 198.1}, "energy_without_thermal_terms_by_ωB97M-V_kJ_per_mol": 120.3, "centre": "Si2", "centre's_charge": 1.92, "centre's_neighbours": [{"atoms": "Si2–C5", "group": "CH₃(Si), which leaves", "length_ang": 2.005, "bond_order": 0.49, "charge": -1.09}, {"atoms": "Si2–O1", "group": "OH", "length_ang": 1.689, "bond_order": 0.66, "charge": -0.81, "hydrogen_bonds_accepted": 1, "angle_from_the_leaving_atom": 124}, {"atoms": "Si2–F3", "group": "F", "length_ang": 1.676, "bond_order": 0.51, "charge": -0.64, "hydrogen_bonds_accepted": 0, "angle_from_the_leaving_atom": 87}, {"atoms": "Si2–F4", "group": "F", "length_ang": 1.695, "bond_order": 0.51, "charge": -0.64, "hydrogen_bonds_accepted": 0, "angle_from_the_leaving_atom": 87}, {"atoms": "Si2–O9", "group": "OH", "length_ang": 1.658, "bond_order": 0.73, "charge": -0.9, "hydrogen_bonds_accepted": 0, "angle_from_the_leaving_atom": 118}], "other_changing_bonds": [{"atoms": "O1–H11", "length_ang": 1.427, "bond_order": 0.23}, {"atoms": "C5–H18", "length_ang": 1.24, "bond_order": 0.54}, {"atoms": "O7–H18", "length_ang": 1.478, "bond_order": 0.22}, {"atoms": "O8–H11", "length_ang": 1.059, "bond_order": 0.59}]}, {"point": "the products' complex", "molecules": "SiH₂O₂F₂ + SiCH₆ + H₃O⁺ + 2 H₂O", "energy_without_thermal_terms_by_ωB97M-V_kJ_per_mol": -96.6, "centre": "Si2", "centre's_charge": 2.08, "centre's_neighbours": [{"atoms": "Si2–C5", "group": "CH₃(Si), which leaves", "length_ang": 4.123, "bond_order": 0, "charge": -0.88}, {"atoms": "Si2–O1", "group": "OH", "length_ang": 1.594, "bond_order": 0.84, "charge": -0.92, "hydrogen_bonds_accepted": 0}, {"atoms": "Si2–F3", "group": "F", "length_ang": 1.597, "bond_order": 0.64, "charge": -0.57, "hydrogen_bonds_accepted": 0}, {"atoms": "Si2–F4", "group": "F", "length_ang": 1.595, "bond_order": 0.65, "charge": -0.57, "hydrogen_bonds_accepted": 0}, {"atoms": "Si2–O9", "group": "OH", "length_ang": 1.625, "bond_order": 0.74, "charge": -0.87, "hydrogen_bonds_accepted": 1}]}], "barrier": {"range_over_the_methods_kJ_per_mol": 31.2, "that_range_as_percent_of_ωB97M-V's_barrier": 17, "by_ωB97M-V_it_runs": "from the separate reactants to saddle 2", "its_parts_by_ωB97M-V_kJ_per_mol": {"energy_in_a_vacuum": 145.7, "the_continuum": -25.4, "zero_point_energy": 6.3, "thermal_enthalpy": -7.2, "minus_T_times_entropy": 68.8}, "the_same_rise_by_the_structures'_B3LYP-D4_kJ_per_mol": 198.8}, "rates": [{"celsius": 25, "barrier_by_ωB97M-V_kJ_per_mol": 188.3, "log10_of_the_rate_per_second_with_1_mol_per_L_of_etchant": {"ωB97M-V": -20.2, "PBE0-D3(BJ)": -19.5, "r²SCAN-D4": -17.0, "LC-ωPBE-D3(BJ)": -20.0, "CCSD(T)": -22.4}, "log10_of_the_dilute_rate_constant_from_the_separate_reactants_by_ωB97M-V_L_per_mol_s": -20.2}, {"celsius": 80, "barrier_by_ωB97M-V_kJ_per_mol": 200.4, "log10_of_the_rate_per_second_with_1_mol_per_L_of_etchant": {"ωB97M-V": -16.8, "PBE0-D3(BJ)": -16.2, "r²SCAN-D4": -14.1, "LC-ωPBE-D3(BJ)": -16.6, "CCSD(T)": -18.7, "ωB97M-V in C-PCM": -18.2}}, {"celsius": 160, "barrier_by_ωB97M-V_kJ_per_mol": 218.0, "log10_of_the_rate_per_second_with_1_mol_per_L_of_etchant": {"ωB97M-V": -13.3, "PBE0-D3(BJ)": -12.9, "r²SCAN-D4": -11.1, "LC-ωPBE-D3(BJ)": -13.2, "CCSD(T)": -14.9, "ωB97M-V in C-PCM": -14.5}}], "net_reaction": {"about": "That bond's reaction with the neutral reagent, between separate molecules in the continuum with no explicit water, each at 1 mol/L but for water, which is pure. Against eight measured equilibria, ωB97M-V's net reactions are 28 kJ/mol (109%) too favourable for the four in which HF replaces a borate's OH, and 6 (47%) off on average for the rest.", "smiles": "O + O[Si](F)(F)C[SiH3] >> C[SiH3] + O[Si](O)(F)F", "free_energy_at_25_C_kJ_per_mol": {"ωB97M-V": -88.8, "PBE0-D3(BJ)": -83.5, "r²SCAN-D4": -93.7, "LC-ωPBE-D3(BJ)": -82.4, "CCSD(T)": -90.6, "ωB97M-V in C-PCM": -95.6}, "energy_without_thermal_terms_by_ωB97M-V_kJ_per_mol": -73.1}, "other_saddles_or_held_points": {"about": "These are the structures' own B3LYP-D4 energies, with no thermal terms, above the reactants' complex. None is on the paths above.", "list": [{"between": ["intermediate 1", "an adduct"], "is_a_saddle": true, "energy_kJ_per_mol": 41.9, "changing_bonds_ang": ["O–H 1.17", "O–H 1.25"]}, {"between": ["the reactants' complex", "an adduct"], "is_a_saddle": true, "energy_kJ_per_mol": 60.8, "changing_bonds_ang": ["O–H 1.10", "Si–O 2.29", "O–H 1.34"]}, {"between": ["the reactants' complex", "an adduct"], "is_a_saddle": true, "energy_kJ_per_mol": 113.6, "changing_bonds_ang": ["Si–O 1.95", "O–H 1.03", "O–H 1.54"]}, {"between": ["the products' complex", "an adduct"], "is_a_saddle": true, "energy_kJ_per_mol": 184.0, "changing_bonds_ang": ["Si–C 1.96", "C–H 1.24", "O–H 1.49"]}, {"between": ["the reactants' complex", "the products' complex"], "is_a_saddle": true, "energy_kJ_per_mol": 187.3, "changing_bonds_ang": ["Si–C 2.01", "C–H 1.24", "O–H 1.33", "O–H 1.10", "O–H 1.48"]}]}, "starts_in_the_search": 8642, "doubts": ["Some of these results are doubtful; see the notes after them."], "series": ["Si–CH₂SiH₃, with OH or F on the centre, in which what changes is the number of F groups on the centre", "Si(OH)F₂–CH₂SiH₃ with each etchant"], "structures_ang": {"the separate cluster": ["O -2.133 -0.373 -1.530", "Si -1.218 0.187 -0.316", "F -1.182 1.797 -0.374", "F -1.950 -0.107 1.090", "C 0.461 -0.518 -0.341", "Si 1.703 0.136 0.915", "H -3.053 -0.086 -1.651", "H 0.880 -0.361 -1.351", "H 0.367 -1.610 -0.201", "H 1.187 -0.039 2.296", "H 1.958 1.580 0.682", "H 2.980 -0.606 0.781"], "the reactants' complex": ["O -0.837 -1.196 -0.178", "Si 0.104 -1.486 1.102", "F 0.364 -3.070 1.232", "F 1.593 -0.918 0.803", "C -0.556 -0.781 2.646", "Si -0.542 1.093 2.843", "O 2.199 1.414 -0.819", "O -1.817 1.276 -1.110", "O 0.047 -1.547 -2.700", "O 0.307 1.077 -2.508", "H -0.536 -1.417 -1.100", "H -1.596 -1.134 2.763", "H 0.023 -1.209 3.484", "H -1.078 1.450 4.180", "H 0.843 1.612 2.723", "H -1.383 1.735 1.803", "H 3.090 1.400 -1.206", "H 2.167 0.652 -0.214", "H 1.097 1.224 -1.862", "H -1.664 0.452 -0.599", "H -1.807 1.990 -0.452", "H -0.587 -1.879 -3.357", "H 0.847 -2.088 -2.811", "H 0.277 0.091 -2.700", "H -0.554 1.260 -1.964"], "saddle 1": ["O 1.468 0.576 -1.125", "Si 2.187 -0.507 -0.090", "F 3.169 -1.547 -0.837", "F 3.362 0.491 0.493", "C 1.365 -1.042 1.465", "Si 0.059 0.120 2.162", "O -1.814 2.916 -0.178", "O 0.674 -1.923 -1.119", "O -1.059 0.964 -1.651", "O -2.053 -1.317 -0.916", "H 1.910 1.440 -1.190", "H 2.161 -1.114 2.226", "H 0.915 -2.040 1.361", "H -1.184 0.068 1.357", "H 0.552 1.522 2.171", "H -0.265 -0.275 3.556", "H -2.676 -1.773 -1.506", "H -2.653 2.729 0.276", "H -1.175 3.077 0.536", "H 0.797 -1.933 -2.082", "H -0.289 -1.762 -0.992", "H -0.076 0.807 -1.470", "H -1.373 1.733 -1.041", "H -2.462 -1.325 -0.034", "H -1.538 0.114 -1.373"], "intermediate 1": ["O 1.386 0.608 -1.077", "Si 2.053 -0.603 -0.127", "F 3.154 -1.533 -0.881", "F 3.213 0.402 0.543", "C 1.273 -1.156 1.455", "Si 0.066 0.063 2.221", "O -1.989 2.808 -0.095", "O 0.756 -1.822 -1.125", "O -1.114 0.972 -1.642", "O -1.917 -1.396 -0.878", "H 1.820 1.471 -0.985", "H 2.087 -1.290 2.188", "H 0.757 -2.122 1.348", "H -1.174 0.163 1.413", "H 0.668 1.418 2.315", "H -0.306 -0.380 3.590", "H -2.505 -1.922 -1.444", "H -1.369 2.981 0.633", "H -2.094 3.662 -0.546", "H 0.887 -1.850 -2.088", "H -0.222 -1.716 -0.987", "H -0.121 0.850 -1.456", "H -1.460 1.719 -1.023", "H -2.301 -1.433 0.015", "H -1.548 0.103 -1.367"], "saddle 2": ["O -0.189 1.556 -1.079", "Si 0.633 0.086 -1.212", "F -0.831 -0.720 -1.076", "F 2.126 0.884 -1.137", "C 1.258 -0.997 0.356", "Si 2.020 -2.466 -0.640", "O 0.234 1.003 1.848", "O -2.542 1.917 -0.368", "O 0.895 -0.528 -2.730", "O -2.521 0.739 1.913", "H -1.552 1.759 -0.708", "H 2.187 -0.773 0.911", "H 0.586 -1.642 0.951", "H 0.970 -3.167 -1.403", "H 2.553 -3.350 0.419", "H 3.119 -1.990 -1.502", "H -3.159 1.495 -0.994", "H 0.736 -0.011 0.897", "H -0.742 0.889 1.948", "H -2.627 1.439 0.534", "H -3.006 1.183 2.629", "H 0.614 0.766 2.710", "H 1.720 -0.246 -3.151", "H -2.839 -0.180 1.909", "H 0.357 2.356 -1.026"], "the products' complex": ["O 2.738 1.128 0.423", "Si 1.513 2.101 0.729", "F 0.927 2.801 -0.581", "F 2.059 3.321 1.599", "C -2.167 1.048 -0.801", "Si -0.963 0.220 -1.966", "O 2.353 -1.504 -0.020", "O -1.797 -2.444 0.718", "O 0.322 1.323 1.512", "O 0.326 -1.370 1.604", "H 2.627 0.162 0.212", "H -1.804 2.044 -0.504", "H -3.149 1.170 -1.286", "H 0.349 -0.026 -1.319", "H -1.488 -1.096 -2.420", "H -0.724 1.057 -3.173", "H 1.096 -1.543 0.966", "H 2.115 -1.711 -0.940", "H 3.090 -2.095 0.205", "H -2.303 0.445 0.110", "H -2.532 -1.810 0.682", "H -0.566 1.710 1.600", "H -1.702 -2.769 -0.193", "H -0.542 -1.786 1.213", "H 0.224 -0.378 1.631"]}, "notes_on_the_results": {"doubts": ["For intermediate 1: a further imaginary mode of 108i cm⁻¹ remained, though it was pushed along that mode and relaxed again."]}, "run_times": ["search by a learned potential (OrbMol-v2) plus a model of solvation (25 atoms): 793 s on 32 vCPUs (AMD EPYC).", "convergence of saddles, with the descents to their ends, by B3LYP-D4 in C-PCM water, in PySCF, 7 runs (25 atoms): 435 to 1,472 s each on 8 vCPUs (AMD EPYC).", "relaxation of the lowest candidates by B3LYP-D4 in C-PCM water, in PySCF, 4 runs (25 atoms): 234 to 587 s each on 8 vCPUs (AMD EPYC).", "vibrations by B3LYP-D4 in C-PCM water, in PySCF, 5 runs (25 atoms): 551 to 783 s each on 16 vCPUs (AMD EPYC).", "search by a learned potential (OrbMol-v2) plus a model of solvation, 2 runs (12 to 13 atoms): 79 to 310 s each on 16 vCPUs (AMD EPYC).", "relaxation of the lowest candidates by B3LYP-D4 in C-PCM water, in PySCF, 5 runs (3 to 13 atoms): 17 to 158 s each on 4 vCPUs (AMD EPYC, Intel Xeon).", "vibrations by B3LYP-D4 in C-PCM water, in PySCF, 5 runs (3 to 13 atoms): 7 to 220 s each on 4 vCPUs (AMD EPYC, Intel Xeon).", "search by a learned potential (OrbMol-v2) plus a model of solvation, 3 runs (3 to 8 atoms): 10 to 118 s each on 4 vCPUs (AMD EPYC, Intel Xeon).", "def2-TZVPD single points in PySCF, in four functionals in SMD water, and in ωB97M-V also in C-PCM and a vacuum, 10 runs (3 to 25 atoms): 18 to 1,167 s each on 4 vCPUs (AMD EPYC, Intel Xeon)."]}